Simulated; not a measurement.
{"material": "amorphous SiO₂/largely crystalline HfO₂ with an oxide layer of 75% Ra and 25% Dy", "family": "dipole layers between amorphous silica and largely crystalline hafnia", "design": {"dopant": "Ra", "codopant": "Dy", "share": 25}, "added_cations_1e14_per_cm2": {"Dy": 1.81, "Ra": 5.44}, "method": "Learned potentials made this structure. NEP89 quenched the two films, and PET-MAD relaxed them, and then, with every mass set to 25 u, melted the middle of the stack at 5000 K, held it at 3200 K for 4.5 ps, cooled it to 1400 K in 9 ps and then to 100 K, and relaxed it. r²SCAN in our DFT code at 500 eV (PAW, Γ point, dipole correction) then relaxed it for up to 12 steps, towards 0.12 eV/Å. Atoms tagged 0 stayed where the potentials put them, and those tagged 2 moved as one body. The undoped stacks' and crystalline oxides' values were calculated beforehand in our DFT code, with the same PAW files. A threshold shift is the vacuum step of a blank, which is the same stack with a layer of HfO₂, less this stack's. The learned potential is poor for open 4f shells, so it melted Y in place of Dy, and only the DFT relaxation tells the two apart. There Dy is trivalent, with its 4f electrons held in the core, so their levels are left out of the gap.", "check_against_measurements": "This method missed its check: for six elements, differences between mean shifts were 0.32 V off, where 0.25 was allowed and predicting no change gives 0.44. That supports a large change's direction, and not its size. The other quantities are unchecked. Measured with Dy alone, in other stacks: about −0.25 V from a 1 nm cap, of which an unknown share reached the interface (Van Elshocht et al., Journal of Vacuum Science and Technology B 27, 209, 2009). No measured shift was compared for Ra.", "limits": "There is no silicon channel, gate metal or fixed charge, and the layer was put at the interface by hand. The potentials have no explicit long-range electrostatics. PET-MAD's energies favour large dipoles more than r²SCAN's do, so it probably exaggerates differences between layers. The slab's free faces can set its gap. The melt's height is fixed by an assumed volume for each oxide, which the added thickness mostly repeats.", "note": "This is one small glass. Its step scatters from glass to glass by 0.6 to 1.2 V, depending on the layer, so only the mean of many is a prediction. A state's shares are as our DFT code divides it among the atoms, and another division would give other shares.", "caution": "Some of these results are doubtful; see the notes after them.", "zero_of_the_shifts": "The blank only adds HfO₂ to HfO₂, which should shift nothing, yet its vacuum step lies 0.26 ± 0.05 V from that of the stack with no layer, for an unknown cause. So the zero of these shifts is unsure by about that much, and those from the blank were mostly more negative than the measured ones.", "threshold_shift_of_all_cells_V": {"mean": -1.025, "standard_error": 0.08, "cells": 124, "mean_from_the_stack_with_no_layer": -0.768}, "r2SCAN": {"vacuum_step_hafnia_less_silica_eV": -1.051, "slab_gap_eV": 3.881, "highest_filled_state_shares": {"O": 0.95, "Si": 0.0, "Hf": 0.05, "Ra": 0.0, "Dy": 0.0}, "lowest_empty_state_shares": {"O": 0.59, "Si": 0.01, "Hf": 0.27, "Ra": 0.12, "Dy": 0.01}, "threshold_shift_V": -0.594, "largest_force_left_eV_per_angstrom": 0.292, "dopants": {"Dy": {"effective_coordination_number": 4.75, "oxygen_bond_angstrom": 2.229, "share_of_its_oxygens_on_Si": 0.56, "share_of_its_oxygens_on_Hf": 0.44}, "Ra": {"effective_coordination_number": 6.52, "oxygen_bond_angstrom": 2.832, "share_of_its_oxygens_on_Si": 0.17, "share_of_its_oxygens_on_Hf": 0.81}}, "Si_O_Si_bridges": 42, "oxygens_on_one_Si": 12, "O_O_bonds": 0}, "structure_from_the_learned_potentials": {"cell_angstrom": [10.5, 10.5, 30.0], "elements": "O Si Si O O Si Si O O Si O O Si O O O O O Si O O O O O O O O O Si O O Si O O O Si Si O O O Si O O O Si O O Si O O Si Si Si O Si O O O O Si O O Si Si Si O Si Si O O O O O O Hf O Hf Hf O O O O Hf Hf O Hf O O O O O O Hf Hf O O Hf Hf O O Hf O O Hf Hf O O O O Hf Hf O O Hf O O Hf O O O O O Hf O O Hf O Hf O Hf O O O O Hf O O O Hf O O O O Hf O Ra O Ra Dy O O Dy O O O O Ra O Ra Ra Ra", "tags": "01110100000101101000111101010101000000001111011110100011100101011101100111221122212122111222121122112212222111121121112212121211122222121122112111111111111111111", "positions_angstrom": [[0.079, 10.281, 7.73], [8.922, 3.989, 11.261], [1.198, 5.07, 10.905], [1.218, 3.762, 9.922], [1.404, 2.57, 7.527], [7.021, 3.128, 9.171], [5.028, 10.358, 7.095], [2.867, 2.865, 5.416], [10.083, 4.404, 7.75], [9.795, 4.608, 6.139], [2.537, 8.238, 8.499], [8.524, 3.492, 9.752], [1.362, 2.436, 5.905], [0.947, 1.296, 12.045], [9.205, 10.499, 12.322], [9.0, 10.304, 5.571], [6.851, 7.028, 10.146], [5.268, 10.115, 8.674], [1.043, 3.939, 8.326], [8.203, 4.44, 5.788], [8.578, 9.184, 9.305], [7.706, 4.941, 11.749], [1.381, 3.096, 13.948], [0.615, 8.858, 10.348], [4.459, 1.349, 6.791], [1.408, 5.554, 14.811], [0.972, 0.906, 5.515], [4.412, 0.587, 11.054], [0.024, 10.211, 6.093], [2.527, 5.219, 11.865], [4.045, 9.175, 6.562], [7.942, 4.205, 14.76], [6.815, 3.069, 7.571], [0.403, 8.743, 5.572], [2.076, 5.134, 7.932], [9.358, 0.05, 8.783], [3.682, 5.298, 8.154], [0.218, 3.483, 5.378], [10.279, 6.094, 5.689], [7.656, 1.917, 5.452], [6.514, 5.572, 10.818], [3.738, 7.716, 11.602], [1.638, 8.655, 13.164], [9.087, 2.561, 12.039], [0.621, 7.326, 6.312], [3.846, 5.634, 9.72], [8.617, 7.96, 11.668], [5.662, 0.31, 10.094], [6.591, 9.652, 10.86], [2.228, 7.192, 6.101], [9.91, 1.256, 11.55], [4.264, 2.882, 6.263], [7.805, 0.562, 6.317], [8.265, 0.832, 7.862], [0.556, 4.167, 14.865], [6.464, 1.754, 9.884], [6.196, 4.437, 9.694], [6.435, 10.212, 6.312], [4.238, 3.925, 7.52], [3.782, 6.184, 11.25], [4.31, 6.599, 7.4], [1.156, 6.457, 10.114], [3.308, 7.849, 7.11], [1.313, 1.457, 13.668], [1.119, 7.808, 9.196], [9.843, 1.014, 9.969], [7.058, 3.302, 6.0], [7.653, 8.453, 10.462], [5.217, 5.579, 11.83], [5.545, 3.432, 5.383], [0.199, 7.421, 7.896], [10.254, 4.862, 11.604], [7.221, 1.139, 16.206], [0.383, 3.546, 16.363], [4.254, 3.774, 23.096], [0.372, 3.777, 24.57], [4.874, 8.902, 20.321], [1.368, 7.54, 14.83], [5.669, 5.529, 22.613], [3.14, 5.524, 22.808], [2.814, 0.273, 24.619], [9.523, 4.45, 14.351], [6.917, 2.023, 24.196], [8.276, 7.333, 15.125], [8.391, 5.524, 22.808], [6.918, 9.023, 24.196], [7.237, 5.673, 14.656], [2.689, 5.533, 17.747], [7.612, 9.141, 15.002], [8.063, 7.272, 24.62], [5.623, 3.777, 24.568], [5.666, 2.027, 22.611], [6.33, 2.67, 17.187], [1.669, 9.022, 24.198], [5.47, 0.148, 13.753], [6.636, 8.492, 19.625], [1.668, 5.523, 24.199], [4.255, 7.274, 23.097], [9.588, 0.258, 21.02], [4.968, 3.522, 15.882], [1.668, 2.023, 24.196], [0.372, 0.277, 24.57], [2.982, 8.253, 15.738], [9.505, 3.774, 23.096], [9.504, 7.276, 23.096], [0.372, 7.278, 24.572], [0.418, 2.028, 22.613], [8.59, 7.187, 17.026], [9.174, 7.464, 20.723], [4.463, 5.137, 17.003], [2.75, 7.583, 17.686], [3.141, 9.023, 22.808], [8.012, 3.873, 16.4], [10.331, 8.807, 12.196], [8.064, 0.273, 24.619], [5.203, 1.542, 18.405], [8.796, 2.037, 20.344], [1.399, 7.525, 19.294], [2.813, 7.271, 24.621], [3.14, 2.026, 22.807], [9.43, 9.278, 18.858], [8.39, 9.025, 22.808], [9.521, 3.709, 17.808], [2.814, 3.773, 24.622], [7.118, 0.794, 20.473], [9.504, 0.275, 23.095], [4.234, 0.287, 20.939], [5.334, 1.866, 20.366], [4.238, 7.23, 20.963], [4.253, 0.275, 23.095], [5.622, 0.278, 24.569], [0.419, 5.528, 22.614], [8.39, 2.025, 22.806], [5.622, 7.277, 24.572], [8.285, 9.24, 20.476], [0.418, 9.027, 22.612], [9.239, 3.782, 21.023], [4.448, 3.555, 20.912], [6.919, 5.523, 24.198], [5.669, 9.027, 22.613], [0.741, 7.825, 16.819], [7.756, 2.926, 18.784], [8.064, 3.773, 24.621], [10.027, 7.349, 18.482], [5.576, 4.367, 18.327], [1.854, 4.91, 20.341], [10.211, 2.102, 18.834], [5.317, 9.664, 16.399], [7.469, 0.668, 13.953], [7.224, 2.964, 14.033], [2.804, 0.886, 13.788], [3.751, 9.71, 12.578], [3.666, 9.076, 18.742], [0.146, 0.783, 14.514], [9.967, 5.343, 18.729], [4.8, 7.041, 17.203], [4.544, 2.903, 13.186], [9.939, 7.762, 14.101], [1.538, 10.017, 20.369], [9.722, 0.244, 16.714], [6.88, 5.607, 20.244]]}, "structure_after_r2SCAN": {"cell_angstrom": [10.5, 10.5, 30.0], "elements": "O Si Si O O Si Si O O Si O O Si O O O O O Si O O O O O O O O O Si O O Si O O O Si Si O O O Si O O O Si O O Si O O Si Si Si O Si O O O O Si O O Si Si Si O Si Si O O O O O O Hf O Hf Hf O O O O Hf Hf O Hf O O O O O O Hf Hf O O Hf Hf O O Hf O O Hf Hf O O O O Hf Hf O O Hf O O Hf O O O O O Hf O O Hf O Hf O Hf O O O O Hf O O O Hf O O O O Hf O Ra O Ra Dy O O Dy O O O O Ra O Ra Ra Ra", "tags": "01110100000101101000111101010101000000001111011110100011100101011101100111221122212122111222121122112212222111121121112212121211122222121122112111111111111111111", "positions_angstrom": [[0.079, 10.281, 7.73], [8.984, 4.028, 11.239], [1.225, 5.104, 10.892], [1.215, 3.775, 9.925], [1.404, 2.57, 7.527], [7.041, 3.13, 9.175], [5.028, 10.358, 7.095], [2.867, 2.865, 5.416], [10.083, 4.404, 7.75], [9.795, 4.608, 6.139], [2.537, 8.238, 8.499], [8.544, 3.505, 9.748], [1.362, 2.436, 5.905], [0.831, 0.842, 12.025], [8.98, 10.544, 12.215], [9.0, 10.304, 5.571], [6.894, 7.029, 10.189], [5.268, 10.115, 8.674], [1.043, 3.939, 8.326], [8.203, 4.44, 5.788], [8.568, 9.194, 9.3], [7.752, 4.95, 11.769], [1.105, 2.75, 13.779], [0.569, 8.864, 10.334], [4.459, 1.349, 6.791], [1.39, 5.254, 14.519], [0.972, 0.906, 5.515], [4.42, 0.605, 11.05], [0.024, 10.211, 6.093], [2.557, 5.204, 11.85], [4.045, 9.175, 6.562], [7.929, 3.796, 14.776], [6.815, 3.069, 7.571], [0.403, 8.743, 5.572], [2.076, 5.134, 7.932], [9.358, 0.05, 8.783], [3.682, 5.298, 8.154], [0.218, 3.483, 5.378], [10.279, 6.094, 5.689], [7.656, 1.917, 5.452], [6.551, 5.564, 10.833], [3.809, 7.666, 11.5], [1.722, 8.54, 13.022], [9.3, 2.639, 11.996], [0.621, 7.326, 6.312], [3.89, 5.563, 9.713], [8.654, 8.033, 11.708], [5.665, 0.311, 10.094], [6.573, 9.64, 10.849], [2.228, 7.192, 6.101], [9.832, 1.217, 11.509], [4.264, 2.882, 6.263], [7.805, 0.562, 6.317], [8.265, 0.832, 7.862], [0.489, 3.934, 14.711], [6.492, 1.745, 9.87], [6.234, 4.444, 9.697], [6.435, 10.212, 6.312], [4.238, 3.925, 7.52], [3.83, 6.123, 11.232], [4.31, 6.599, 7.4], [1.232, 6.471, 10.084], [3.308, 7.849, 7.11], [1.226, 1.114, 13.645], [1.113, 7.828, 9.202], [9.834, 1.06, 9.919], [7.058, 3.302, 6.0], [7.682, 8.47, 10.493], [5.256, 5.536, 11.842], [5.545, 3.432, 5.383], [0.199, 7.421, 7.896], [10.271, 4.966, 11.573], [7.326, 0.697, 16.152], [0.463, 3.341, 16.213], [4.599, 3.028, 23.056], [0.717, 3.03, 24.531], [5.186, 8.148, 20.207], [1.522, 7.233, 14.553], [6.014, 4.782, 22.574], [3.485, 4.777, 22.768], [3.159, -0.474, 24.579], [9.422, 4.37, 14.318], [7.263, 1.277, 24.157], [8.336, 6.923, 14.796], [8.736, 4.778, 22.769], [7.264, 8.276, 24.157], [7.052, 5.2, 14.92], [3.379, 5.072, 17.297], [7.571, 8.675, 14.826], [8.408, 6.526, 24.581], [5.968, 3.03, 24.529], [6.012, 1.28, 22.571], [6.491, 2.206, 17.221], [2.014, 8.275, 24.158], [5.436, -0.056, 13.695], [6.987, 7.697, 19.654], [2.013, 4.776, 24.159], [4.6, 6.528, 23.058], [9.88, -0.478, 20.957], [5.272, 3.034, 15.799], [2.013, 1.277, 24.157], [0.718, -0.47, 24.53], [3.251, 7.756, 15.344], [9.851, 3.028, 23.057], [9.85, 6.529, 23.057], [0.717, 6.532, 24.533], [0.763, 1.281, 22.573], [9.01, 6.825, 16.568], [9.477, 6.707, 20.889], [5.244, 4.923, 16.576], [3.153, 7.023, 17.322], [3.486, 8.276, 22.769], [8.204, 3.278, 16.317], [10.383, 8.936, 12.257], [8.409, -0.474, 24.58], [5.332, 1.077, 18.39], [9.118, 1.291, 20.205], [1.759, 6.768, 18.928], [3.158, 6.524, 24.581], [3.485, 1.279, 22.768], [9.79, 8.427, 18.835], [8.735, 8.278, 22.769], [9.696, 3.088, 17.707], [3.159, 3.027, 24.582], [7.412, 0.092, 20.325], [9.849, -0.472, 23.056], [4.559, -0.478, 20.884], [5.636, 1.132, 20.352], [4.471, 6.524, 20.9], [4.599, -0.472, 23.056], [5.967, -0.468, 24.53], [0.764, 4.782, 22.574], [8.736, 1.279, 22.767], [5.967, 6.531, 24.532], [8.65, 8.41, 20.48], [0.764, 8.281, 22.573], [9.555, 2.992, 20.968], [4.799, 2.853, 20.873], [7.264, 4.776, 24.158], [6.014, 8.281, 22.574], [1.093, 7.43, 16.564], [7.959, 2.331, 18.783], [8.409, 3.026, 24.581], [10.425, 6.688, 18.085], [6.137, 4.15, 18.048], [2.499, 4.455, 20.186], [10.391, 1.393, 18.601], [5.23, 9.48, 16.257], [7.45, 0.358, 13.935], [7.312, 2.63, 13.875], [2.77, 0.724, 13.745], [3.776, 9.605, 12.52], [3.967, 8.402, 18.651], [0.132, 0.238, 14.43], [10.023, 4.783, 18.573], [5.217, 6.875, 16.838], [4.541, 2.704, 13.162], [10.043, 7.621, 13.95], [1.813, 9.235, 20.28], [9.623, -0.616, 16.612], [7.42, 4.824, 20.289]]}, "notes_on_the_results": {"known_limit": "Where our DFT code holds a lanthanide's 4f shell in the core, it uses pslibrary's PAW files with an added f projector. That projector was set by agreement with VASP, so a repeat in VASP isn't wholly independent. "}, "run_times": ["melt and quench of 2 cells with the learned potential PET-MAD, 64 runs (161 atoms): 2,037 to 5,938 s each on 4 vCPUs (AMD EPYC, Intel Xeon).", "r²SCAN relaxation in our DFT code, 127 runs (161 atoms): 320 to 2,757 s each on 16 vCPUs (AMD EPYC, Intel Xeon).", "HSE06 single point in our DFT code, 4 runs (161 atoms): 553 to 1,303 s each on 16 vCPUs (AMD EPYC, Intel Xeon)."]}